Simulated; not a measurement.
{"material": "amorphous SiO₂/largely crystalline HfO₂ with an oxide layer of 50% Be and 50% C, at 3.6×10¹⁴ cations/cm²", "family": "thinner and thicker dipole layers between amorphous silica and largely crystalline hafnia", "design": {"dopant": "Be", "codopant": "C", "share": 50, "cations": 4}, "added_cations_1e14_per_cm2": {"Be": 1.81, "C": 1.81}, "method": "Learned potentials made this structure. NEP89 quenched the two films, and PET-MAD relaxed them, and then, with every mass set to 25 u, melted the middle of the stack at 5000 K, held it at 3200 K for 4.5 ps, cooled it to 1400 K in 9 ps and then to 100 K, and relaxed it. r²SCAN at 500 eV (PAW, Γ point, dipole correction) then relaxed it for up to 12 steps, towards 0.12 eV/Å. Atoms tagged 0 stayed where the potentials put them, and those tagged 2 moved as one body. The undoped stacks' and crystalline oxides' values were calculated beforehand in the DFT code, with the same PAW files. A threshold shift is the vacuum step of a blank, which is the same stack with a layer of HfO₂, less this stack's. In trials with C alone, at eight cations a cell, no chain of bonds joined the silica to the hafnia in 12 of 16 cells. The shift of such a cell is that of two separate faces with the oxide between them, and not of a bonded gate stack. About half of the carbon was free CO₂. The blank's layer has as many cations as this one. What HSE06 adds to the blank is taken from a blank with eight. No cell was tested for whether bonds still join the silica to the hafnia.", "check_against_measurements": "At this dose the method failed its check. With La, Al and Y, mean shifts from the blank were 0.165 V off, where predicting no shift gives 0.166, though the three came out in the measured order. From the stack with no layer, which wasn't the check's zero, they were 0.05 V off. The measured values were interpolated or scaled from other doses, and the other elements and quantities are unchecked at this one. No measured shift was compared for Be. No measured shift was compared for C.", "limits": "There is no silicon channel, gate metal or fixed charge, and the layer was put at the interface by hand. The potentials have no explicit long-range electrostatics. PET-MAD's energies favour large dipoles more than r²SCAN's do, so it probably exaggerates differences between layers. The slab's free faces can set its gap. The melt's height is fixed by an assumed volume for each oxide, which the added thickness mostly repeats.", "note": "This is one small glass. Its step scatters from glass to glass by 0.6 to 1.2 V, depending on the layer, so only the mean of many is a prediction. A state's shares are as the DFT code divides it among the atoms, and another division would give other shares.", "zero_of_the_shifts": "The blank only adds HfO₂ to HfO₂, which should shift nothing, yet its vacuum step lies 0.21 ± 0.05 V from that of the stack with no layer, for an unknown cause. So the zero of these shifts is unsure by about that much, and those from the blank were mostly more negative than the measured ones. This layer's mean shift is negative from the blank and positive from the stack with no layer, so the calculation doesn't show which way it moves a threshold.", "threshold_shift_of_all_cells_V": {"mean": -0.078, "standard_error": 0.097, "cells": 120, "mean_from_the_stack_with_no_layer": 0.145}, "r2SCAN": {"vacuum_step_hafnia_less_silica_eV": -2.152, "slab_gap_eV": 3.4, "highest_filled_state_shares": {"O": 0.93, "Si": 0.01, "Hf": 0.03, "C": 0.0, "Be": 0.02}, "lowest_empty_state_shares": {"O": 0.39, "Si": 0.0, "Hf": 0.61, "C": 0.0, "Be": 0.0}, "threshold_shift_V": 1.07, "largest_force_left_eV_per_angstrom": 0.081, "dopants": {"Be": {"effective_coordination_number": 3.15, "oxygen_bond_angstrom": 1.599, "share_of_its_oxygens_on_Si": 0.14, "share_of_its_oxygens_on_Hf": 1.0}, "C": {"effective_coordination_number": 2.86, "oxygen_bond_angstrom": 1.273, "share_of_its_oxygens_on_Si": 0.33, "share_of_its_oxygens_on_Hf": 0.5}}, "Si_O_Si_bridges": 41, "oxygens_on_one_Si": 14, "O_O_bonds": 0}, "structure_from_the_learned_potentials": {"cell_angstrom": [10.5, 10.5, 28.0], "elements": "O O Si Si Si Si O Si O O O Si O O O O O O O O Si Si Si Si O O O O O O O Si O O O O O O Si O Si O O O Si Si Si Si O O Si Si Si O O O Si O O O O O O Si Si Si O O O O O O Hf O O O Hf O Hf O O Hf Hf O Hf O O O O Hf O Hf Hf O O O O O O O O O O O O O O O O Hf O O Hf Hf O Hf O O O O Hf Hf Hf O Hf Hf Hf Hf O O O O O O Hf O O O O Hf Hf O O Hf C O Be O Be O C O O O", "tags": "0100001111100111010100100100001000100110110110111110111110110001001100001121112222212221222111221122212121111112122221121212122112112221121121211111111111", "positions_angstrom": [[1.488, 1.186, 7.064], [3.57, 1.423, 9.984], [5.208, 3.607, 6.408], [2.001, 6.512, 8.629], [0.108, 1.765, 7.758], [2.524, 10.424, 6.838], [9.975, 2.864, 11.377], [6.083, 10.282, 17.485], [4.488, 5.265, 10.101], [4.083, 1.356, 12.612], [2.048, 5.6, 19.15], [10.142, 4.735, 8.058], [2.964, 9.984, 8.357], [9.549, 0.232, 10.53], [4.865, 9.739, 10.413], [3.318, 5.233, 17.188], [0.076, 7.246, 5.264], [6.038, 7.763, 11.853], [6.92, 10.474, 6.277], [4.982, 9.568, 13.308], [5.449, 0.636, 6.61], [6.545, 5.991, 6.55], [4.016, 4.671, 11.564], [3.738, 6.014, 6.273], [5.057, 3.62, 8.024], [6.578, 3.763, 10.009], [7.717, 6.801, 5.794], [5.443, 2.107, 5.931], [2.614, 6.814, 5.44], [1.752, 9.341, 5.906], [1.773, 7.097, 10.118], [5.653, 4.68, 9.088], [9.348, 0.839, 7.249], [1.266, 7.563, 7.633], [9.842, 8.141, 10.188], [9.539, 5.99, 7.238], [3.376, 6.123, 7.858], [3.423, 8.202, 11.78], [9.404, 4.331, 10.948], [9.103, 8.836, 6.379], [4.839, 8.92, 11.798], [0.496, 1.829, 9.284], [10.342, 3.314, 7.278], [5.262, 10.249, 16.109], [6.732, 3.641, 11.621], [9.23, 7.217, 6.194], [3.056, 1.814, 11.488], [1.974, 4.58, 17.818], [5.41, 4.311, 12.323], [9.18, 4.398, 9.331], [0.112, 1.483, 10.803], [4.172, 0.146, 9.236], [2.594, 7.192, 12.695], [8.081, 4.515, 11.867], [10.322, 5.637, 11.248], [0.979, 7.523, 12.473], [0.356, 7.126, 10.973], [7.96, 9.428, 8.474], [1.507, 1.214, 11.592], [7.53, 9.108, 10.98], [6.523, 4.466, 5.982], [3.907, 4.44, 5.845], [3.986, 0.092, 6.091], [8.791, 9.4, 9.972], [1.427, 7.761, 6.016], [8.323, 10.082, 7.047], [6.867, 2.107, 12.013], [3.155, 5.726, 12.442], [5.176, 6.732, 6.083], [1.083, 5.178, 8.669], [6.45, 5.825, 8.2], [5.37, 0.556, 8.23], [7.776, 2.312, 18.725], [2.089, 8.046, 18.989], [7.415, 4.385, 20.913], [3.906, 8.211, 17.147], [4.246, 8.832, 15.135], [9.072, 5.853, 19.052], [7.416, 8.166, 22.292], [0.42, 6.92, 20.711], [3.915, 4.391, 20.923], [5.666, 5.502, 21.196], [3.914, 8.169, 22.298], [9.263, 8.241, 18.483], [5.666, 0.258, 21.205], [0.415, 4.39, 20.922], [9.165, 1.62, 22.685], [4.236, 2.378, 16.71], [2.164, 1.625, 22.692], [3.915, 2.921, 22.316], [5.666, 1.622, 22.683], [0.331, 6.889, 18.479], [7.511, 7.022, 18.575], [5.807, 2.987, 18.641], [2.166, 9.318, 22.729], [2.165, 4.07, 22.736], [2.375, 0.54, 18.887], [9.122, 0.624, 19.077], [9.162, 4.066, 22.734], [0.418, 9.644, 20.913], [3.908, 1.672, 20.729], [6.919, 8.933, 17.863], [2.164, 6.875, 22.676], [7.608, 0.001, 13.819], [7.414, 1.668, 20.727], [6.25, 2.448, 14.835], [9.291, 9.142, 15.516], [5.656, 6.178, 18.965], [0.878, 7.888, 16.747], [6.046, 1.083, 13.47], [5.686, 5.286, 15.623], [3.903, 6.92, 20.712], [8.953, 9.835, 17.332], [0.417, 8.168, 22.297], [5.667, 9.313, 22.724], [2.165, 0.263, 21.21], [7.415, 9.64, 20.906], [0.378, 10.426, 17.4], [10.427, 9.95, 13.548], [3.914, 9.645, 20.913], [3.998, 2.0, 18.559], [0.415, 2.92, 22.317], [5.949, 3.43, 16.419], [9.166, 6.87, 22.664], [0.436, 1.71, 18.483], [9.165, 5.501, 21.196], [2.165, 5.508, 21.201], [3.758, 6.764, 18.507], [7.886, 3.615, 17.119], [5.668, 4.067, 22.735], [9.507, 3.206, 18.996], [2.144, 3.088, 18.431], [5.664, 6.873, 22.663], [0.417, 1.672, 20.73], [7.415, 2.918, 22.313], [7.248, 6.52, 16.595], [0.482, 5.032, 17.339], [9.164, 9.311, 22.722], [2.986, 3.446, 11.414], [0.782, 8.759, 14.733], [9.167, 0.257, 21.206], [7.358, 0.816, 17.256], [7.414, 6.914, 20.709], [2.128, 9.42, 17.56], [7.336, 8.088, 11.827], [5.272, 0.3, 18.807], [9.57, 3.701, 17.379], [2.684, 7.642, 14.249], [8.973, 9.981, 14.12], [2.403, 9.774, 15.529], [6.235, 6.418, 15.804], [5.767, 7.438, 15.2], [10.373, 2.495, 16.828], [8.189, 7.538, 12.465]]}, "structure_after_r2SCAN": {"cell_angstrom": [10.5, 10.5, 28.0], "elements": "O O Si Si Si Si O Si O O O Si O O O O O O O O Si Si Si Si O O O O O O O Si O O O O O O Si O Si O O O Si Si Si Si O O Si Si Si O O O Si O O O O O O Si Si Si O O O O O O Hf O O O Hf O Hf O O Hf Hf O Hf O O O O Hf O Hf Hf O O O O O O O O O O O O O O O O Hf O O Hf Hf O Hf O O O O Hf Hf Hf O Hf Hf Hf Hf O O O O O O Hf O O O O Hf Hf O O Hf C O Be O Be O C O O O", "tags": "0100001111100111010100100100001000100110110110111110111110110001001100001121112222212221222111221122212121111112122221121212122112112221121121211111111111", "positions_angstrom": [[1.488, 1.186, 7.064], [3.582, 1.396, 10.033], [5.208, 3.607, 6.408], [2.001, 6.512, 8.629], [0.108, 1.765, 7.758], [2.524, 10.424, 6.838], [9.926, 2.854, 11.373], [5.822, 10.646, 17.229], [4.486, 5.288, 10.091], [3.958, 1.481, 12.682], [1.766, 5.96, 18.909], [10.142, 4.735, 8.058], [2.964, 9.984, 8.357], [9.51, 0.228, 10.509], [4.868, 9.679, 10.347], [3.035, 5.629, 16.939], [0.076, 7.246, 5.264], [6.023, 7.755, 11.875], [6.92, 10.474, 6.277], [4.877, 9.667, 13.169], [5.449, 0.636, 6.61], [6.545, 5.991, 6.55], [3.974, 4.687, 11.534], [3.738, 6.014, 6.273], [5.057, 3.62, 8.024], [6.581, 3.767, 9.998], [7.717, 6.801, 5.794], [5.443, 2.107, 5.931], [2.614, 6.814, 5.44], [1.752, 9.341, 5.906], [1.748, 7.088, 10.12], [5.653, 4.68, 9.088], [9.348, 0.839, 7.249], [1.266, 7.563, 7.633], [9.806, 8.12, 10.164], [9.539, 5.99, 7.238], [3.376, 6.123, 7.858], [3.414, 8.154, 11.734], [9.372, 4.328, 10.95], [9.103, 8.836, 6.379], [4.821, 8.893, 11.735], [0.477, 1.827, 9.287], [10.342, 3.314, 7.278], [5.035, 10.622, 15.823], [6.694, 3.644, 11.608], [9.23, 7.217, 6.194], [2.987, 1.857, 11.482], [1.7, 4.95, 17.568], [5.363, 4.313, 12.296], [9.173, 4.412, 9.333], [0.066, 1.475, 10.795], [4.172, 0.146, 9.236], [2.558, 7.193, 12.675], [8.048, 4.501, 11.875], [10.296, 5.632, 11.266], [0.936, 7.548, 12.447], [0.319, 7.115, 10.946], [7.96, 9.428, 8.474], [1.462, 1.222, 11.586], [7.517, 9.085, 10.984], [6.523, 4.466, 5.982], [3.907, 4.44, 5.845], [3.986, 0.092, 6.091], [8.768, 9.39, 9.963], [1.427, 7.761, 6.016], [8.323, 10.082, 7.047], [6.774, 2.098, 11.964], [3.104, 5.718, 12.451], [5.176, 6.732, 6.083], [1.083, 5.178, 8.669], [6.45, 5.825, 8.2], [5.37, 0.556, 8.23], [7.534, 2.674, 18.494], [1.813, 8.425, 18.781], [7.135, 4.772, 20.678], [3.699, 8.62, 16.995], [4.02, 9.105, 14.962], [8.792, 6.217, 18.826], [7.136, 8.553, 22.056], [0.14, 7.306, 20.475], [3.635, 4.778, 20.687], [5.386, 5.888, 20.961], [3.633, 8.556, 22.062], [8.995, 8.598, 18.223], [5.386, 0.644, 20.969], [0.135, 4.777, 20.687], [8.885, 2.007, 22.449], [4.014, 2.726, 16.459], [1.884, 2.012, 22.456], [3.635, 3.308, 22.08], [5.385, 2.009, 22.447], [0.051, 7.243, 18.256], [7.24, 7.39, 18.34], [5.561, 3.347, 18.411], [1.885, 9.704, 22.493], [1.885, 4.456, 22.5], [2.122, 0.91, 18.643], [8.854, 0.979, 18.844], [8.882, 4.452, 22.498], [0.138, 10.031, 20.677], [3.628, 2.059, 20.494], [6.649, 9.288, 17.605], [1.884, 7.262, 22.44], [7.439, 0.075, 13.799], [7.134, 2.054, 20.492], [6.188, 2.691, 14.682], [9.18, 9.326, 15.362], [5.377, 6.547, 18.745], [0.691, 8.149, 16.541], [5.904, 1.191, 13.46], [5.51, 5.579, 15.318], [3.623, 7.307, 20.476], [8.697, 10.188, 17.068], [0.137, 8.554, 22.061], [5.387, 9.7, 22.488], [1.885, 0.65, 20.974], [7.135, 10.027, 20.67], [0.119, 10.745, 17.209], [10.215, 9.994, 13.288], [3.633, 10.031, 20.677], [3.754, 2.384, 18.306], [0.135, 3.307, 22.081], [5.756, 3.741, 16.167], [8.886, 7.257, 22.429], [0.183, 2.063, 18.244], [8.885, 5.888, 20.961], [1.885, 5.894, 20.965], [3.486, 7.134, 18.283], [7.659, 3.98, 16.908], [5.388, 4.454, 22.499], [9.265, 3.559, 18.781], [1.892, 3.459, 18.17], [5.383, 7.26, 22.427], [0.137, 2.059, 20.494], [7.135, 3.305, 22.077], [7.029, 6.788, 16.398], [0.19, 5.362, 17.116], [8.884, 9.697, 22.486], [2.929, 3.482, 11.332], [0.611, 8.852, 14.492], [8.887, 0.644, 20.97], [7.096, 1.182, 17.025], [7.133, 7.301, 20.473], [1.872, 9.768, 17.333], [7.32, 8.082, 11.844], [4.99, 0.657, 18.541], [9.328, 4.06, 17.163], [2.607, 7.728, 14.202], [8.816, 10.06, 13.964], [2.14, 9.996, 15.264], [6.032, 6.707, 15.584], [5.552, 7.752, 15.054], [10.088, 2.813, 16.601], [8.166, 7.537, 12.499]]}, "run_times": ["melt and quench of 2 cells with the learned potential PET-MAD, 64 runs (154 atoms): 2,190 to 4,213 s each on 4 vCPUs (AMD EPYC, Intel Xeon).", "r²SCAN relaxation, 121 runs (154 atoms): 111 to 4,008 s each on 16 vCPUs (AMD EPYC, Intel Xeon).", "HSE06 single point, 4 runs (154 atoms): 328 to 388 s each on 16 vCPUs (AMD EPYC)."]}